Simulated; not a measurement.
{"formula": "RbK2CaI5", "space_group": "Immm", "property": "band gap", "method": {"name": "HSE06, without phonons or spin–orbit coupling, but for the values that name the coupling", "program": "dft"}, "notes": ["The change that spin–orbit coupling makes to the gap is from HSE06 made self-consistent with it.", "Coordinates of k are in the reciprocal axes of the conventional cell."], "values": {"band_gap_eV": 4.26, "gap_type": "indirect", "valence_top_at": "zone-boundary point k = (0, 0, 1)", "conduction_bottom_at": "Γ", "least_direct_gap_eV": 4.31, "least_direct_gap_at": "Γ", "band_gap_with_spin_orbit_eV": 4.11, "gap_type_with_spin_orbit": "direct, or nearly so", "least_direct_gap_with_spin_orbit_eV": 4.11}, "structure": {"cell": {"a": 5.865, "b": 8.461, "c": 16.862}, "sites": [["Rb", "2a", 0, 0, 0], ["K", "4j", 0.5, 0, 0.296], ["Ca", "2c", 0.5, 0.5, 0], ["I", "2d", 0.5, 0, 0.5], ["I", "8l", 0, 0.2528, 0.3666]], "relaxed_in": "r²SCAN+rVV10", "starting_structure": "a calculated one from the Alexandria database"}, "ground_state": {"method": "r²SCAN+rVV10", "program": "dft", "energy_above_hull_meV_per_atom": 76, "band_gap_eV": 3.78, "band_gap_with_spin_orbit_eV": 3.66, "magnetic_order": "none"}, "notes_on_the_results": {"on_the_method": {"known_error": "In our tests on ten ionic halides to which it gave 4 to 6 eV, HSE06 was 1.1 to 2.6 eV narrower than the measured band gap."}}, "run_times": {"this_property": ["HSE06 single point with band energies, 2 runs (9 atoms): 11 s (9 k-points, bands at 1 k-point) and 12 s (16 k-points, bands at 2 k-points) on 16 vCPUs (Intel Xeon).", "HSE06+SOC single point with band energies (9 atoms, 9 k-points, bands at 1 k-point): 48 s on 16 vCPUs (Intel Xeon).", "Together these used 19 vCPU-minutes."]}}